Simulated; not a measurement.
{"property": "capture of carriers at a defect's level", "host": "4H-SiC", "formula": "SiC", "space_group": "P6_3mc", "defect": "an interstitial N next to an interstitial N", "symbol": "N_i–N_i", "level": "(+1/0)", "series": ["Capture at the levels of N_i–N_i in 4H-SiC", "Capture at the (+1/0) level of N_i in 4H-SiC, alone and with a neighbouring defect"], "method": "Every value is calculated by DFT, and not measured, in our plane-wave PAW DFT code. Each is under its method's name: the screened hybrid HSE06; DD-r²SCAN, which is r²SCAN with a share of 1/ε∞ = 0.151 of unscreened exact exchange; the middle-range hybrid HISS; or plain r²SCAN, whose gap is too narrow. The cell has 160 sites, on r²SCAN's lattice, with a shifted 2×2×2 k-mesh and smooth cutoffs centred on 480 eV (HSE06 and HISS) and 510 eV (DD-r²SCAN and r²SCAN). Each charge's start came from a search of many sites, shapes and spins in r²SCAN and HSE06, on an earlier build. HSE06 relaxed those starts. To find two states that a downhill path joins, one charge's structure is then given the other charge and relaxed. Each method relaxed both states at those spins, and followed each along the line through the minima, with closed shells kept unpolarised. Lower electronic states were searched for at both minima's structures, and not at the other points. The points take a looser SCF tolerance than the default, which moved a test's energy by under 0.2 meV. Where the carrier leaves its orbital on the defect, the difference of the two curves is extended as a straight line. Levels have Kumagai and Oba's correction (Phys. Rev. B 89, 195205), and count from that method's own band edges. The ions beyond the cell are added, as a second vibration that a point charge displaces, to the relaxation energies, Huang–Rhys factors, light, barriers and cross-sections. Cross-sections follow Alkauskas, Yan and Van de Walle (Phys. Rev. B 90, 075202), on each method's anharmonic curves. All take HSE06's electron–phonon coupling with the bands within 26 meV of the edge, uncorrected for the cell's charge, and a point charge's Sommerfeld factor at HSE06's harmonic mean mass. That analysis is by our own code. There is no spin–orbit coupling, dispersion term, vibrational entropy or narrowing of the gap by vibrations.", "lab_check": {"result": "This kind missed most of the marks that were set before it was compared with measurements. Only its levels passed. The figures are HSE06's, mostly for Si, Ge and GaN, and no gate oxide or silicon nitride was checked.", "levels": "Passed in HSE06 and DD-r²SCAN, and missed in the other two. 55 of 57 were found, and missed by 0.13 eV on average (10% of the gap), and by up to 0.67. DD-r²SCAN's missed by 0.13, HISS's by 0.18 and r²SCAN's by 0.28. Differences within a host missed by 0.14 eV, which is 90% of their mean size, though those over 0.2 eV had the right sign in 93% of pairs. The only three in oxides (Ga₂O₃ and ZnO) were all about 0.4 eV too shallow (34 to 71% of their depth). HSE06's gaps of GaN and AlN are 8% too narrow, and the other hybrids' 5 to 16% too wide. Oxides' gaps may be further off.", "relaxation_energies": "Missed. 20 were too large by 0.17 eV on average (53% of the measured mean), as an offset and not a factor, and the other hybrids' were larger still. In GaN about 0.07 eV of that comes from how the measured ones are defined. Changes within a host were good to 28%, and those over 0.1 eV had the right sign in 96% of pairs. Ten phonon energies were 37% too low, largely as they leave out the ions beyond the cell.", "light": "Missed. All 16 energies were too low, by 0.45 eV on average (17%; DD-r²SCAN's missed by 12% and HISS's by 11%) and by up to 1.3 in ZnO, though changes over 0.2 eV within a host all had the right sign. Ten widths in GaN were within 11% on average, but their order was unreliable.", "cross_sections": "Missed badly. 30 of 44 got a value. The 16 that release under three times their relaxation energy were off by a median factor of 10, and by up to 10⁵. The other 14 were off by a median factor of about 6,000, and by up to 10¹⁰ or more, nearly all too low, as were all 7 at attractive centres.", "barriers": "Missed. The cross-sections' own had a value for only 11, which missed by 0.02 eV on average, or as much as their size. Of the 16 classical barriers on the curves, 8 were under 0.1 eV, and the rest were 0.12 to 2.3 eV. So a high barrier or a small cross-section here doesn't show that the real capture is slow."}, "known_error": "A random sample, of 69 levels of 25 defects, was repeated in HSE06 in a cell about twice as large, at one k-point. In gaps over 2 eV the levels moved by 0.3% of the gap on average, the relaxation energies by 1.5% of their mean and the barriers by 5% of theirs. In narrower gaps those were 1.3%, 7% and 27%, the last mostly in a few cases. Cross-sections typically moved under twofold, but at worst by over 10⁵ (in Ge). By the later, fuller set of those repeats, about one in nine distances between the minima, and one in seven Huang–Rhys factors, moved by 10% or more. Searching 26 crossings in all coordinates changed their barriers by about 20% of their mean, and lowered 5 by over 0.1 eV. In a small cell, VASP's HSE06 repeated 172 sums of the two relaxation energies to 0.3% of their mean in the wider gaps, and to 0.5% in the narrower. In one more it ended in another electronic state, and was 55% higher. A barrier that rests on an extended curve is rough. Searching 61 defects again, with three times the random moves, found a lower state at 7 of their 183 stable charges (4%).", "definitions": "Q is the mass-weighted distance along the straight line from the higher charge's minimum (x = 0) to the lower's (x = 1). A charge's relaxation energy is its energy at the other's structure above its own minimum. Its phonon energy is from the cell's curvature along Q about that minimum, and its Huang–Rhys factor counts the phonons in its relaxation. A barrier on the curves is the least classical energy at which the two states meet, with the carrier at its band's edge. Tunnelling or a crossing off the line can make a real activation energy far lower, and a repulsive centre's field adds to it. Marcus's is (released − λ)²/4λ, for the mean relaxation energy λ, where the two are within twofold. A capture is inverted if it releases more than the final charge's relaxation energy. Light's energies are vertical ones, between the level and that band's edge. They're given where they lie in the gap and both charges keep the carrier on the defect, and don't show that it glows. A width is at half height, for a Gaussian. It takes one vibration along the line for all those in the cell, and so is narrower than they would give wherever soft and stiff ones both take part. A cross-section is for direct capture by many phonons alone, into one final structure, and is the coefficient over √(3kT/m), with the density-of-states mass. It leaves out capture through excited or hydrogen-like states, other vibrations, Auger capture and light, so a real one can be far larger. The carrier is taken to be in its band, though many oxides trap holes by themselves. A host's atom between the sites, with an empty site beside it, has sometimes just swung aside by about 1 Å, with its bonds whole. A small v is a vacancy.", "notes_with_values_in_HSE06_unless_they_name_another_method": ["Some of these results are doubtful; see the notes after them."], "band_gap_eV": {"HSE06": 3.14, "DD-r²SCAN": 3.5, "HISS": 3.68, "r²SCAN": 2.61}, "level_above_valence_band_eV": {"HSE06": 1.21, "DD-r²SCAN": 1.37, "HISS": 1.38, "r²SCAN": 0.94}, "distance_between_the_minima_u½Å": {"HSE06": 1.24, "DD-r²SCAN": 1.19, "HISS": 1.08, "r²SCAN": 1.22}, "longest_move_of_an_atom_Å": {"HSE06": 0.23, "DD-r²SCAN": 0.22, "HISS": 0.19, "r²SCAN": 0.23}, "part_of_each_relaxation_energy_from_ions_beyond_the_cell_eV": 0.09, "states": [{"charge": 1, "net_spin_μB": 1, "structure_in_HSE06": "One N lies 0.77 Å from a 4-fold site of C, with 1 C at 1.38 Å and 2 Si at 1.67 to 1.73 Å. One N lies between the sites, with 2 C at 1.41 to 1.43 Å and 1 Si at 1.67 Å. Those two atoms are 2.14 Å apart. Of the host's other atoms, these have drawn apart: Si–C from 1.89 to 2.88 Å and Si–C from 1.89 to 2.77 Å.", "relaxation_energy_eV": {"HSE06": 0.54, "DD-r²SCAN": 0.54, "HISS": 0.57, "r²SCAN": 0.49}, "phonon_energy_meV": {"HSE06": 48, "DD-r²SCAN": 51, "HISS": 57, "r²SCAN": 47}, "Huang_Rhys_factor": {"HSE06": 10.0, "DD-r²SCAN": 9.6, "HISS": 9.1, "r²SCAN": 9.3}}, {"charge": 0, "net_spin_μB": 0, "structure_in_HSE06": "One N lies 0.81 Å from a 4-fold site of C, with 1 C at 1.43 Å and 2 Si at 1.65 to 1.70 Å. One N lies between the sites, with 2 C at 1.45 to 1.51 Å and 1 Si at 1.65 Å. Those two atoms are 2.18 Å apart. Of the host's other atoms, these have drawn apart: Si–C from 1.89 to 2.86 Å and Si–C from 1.89 to 2.72 Å.", "relaxation_energy_eV": {"HSE06": 0.47, "DD-r²SCAN": 0.47, "HISS": 0.52, "r²SCAN": 0.42}, "phonon_energy_meV": {"HSE06": 50, "DD-r²SCAN": 51, "HISS": 58, "r²SCAN": 47}, "Huang_Rhys_factor": {"HSE06": 8.4, "DD-r²SCAN": 8.2, "HISS": 8.1, "r²SCAN": 7.8}}], "electron_capture": {"reaction": "N_i–N_i(+1) + e⁻ → N_i–N_i(0)", "centre": "attractive", "energy_released_eV": {"HSE06": 1.93, "DD-r²SCAN": 2.14, "HISS": 2.3, "r²SCAN": 1.67}, "barrier_on_the_curves_eV": {"DD-r²SCAN": "over 2.5", "HISS": "over 2.5"}, "Marcus's_barrier_eV": {"HSE06": 1.0, "DD-r²SCAN": 1.32, "HISS": 1.42, "r²SCAN": 0.81}, "emitted_light_eV": {"HSE06": 1.45, "DD-r²SCAN": 1.67, "HISS": 1.78, "r²SCAN": 1.24}, "its_width_at_0_K_eV": {"HSE06": 0.37, "DD-r²SCAN": 0.38, "HISS": 0.42, "r²SCAN": 0.35}, "absorbed_light_that_frees_the_carrier_eV": {"HSE06": 2.47, "DD-r²SCAN": 2.67, "HISS": 2.87, "r²SCAN": 2.15}, "doubts_on_the_cross_section": "In HSE06 the capture releases over three times its relaxation energy, where one vibration gives far too little, and other routes usually take over. An attractive centre often captures much faster through its hydrogen-like states.", "direct_multiphonon_cross_section_at_300_K_cm²": {"HSE06": 2.3e-22, "DD-r²SCAN": 3.2e-24, "HISS": 2.6e-24, "r²SCAN": 7.8e-21}, "its_range_among_the_hybrids_in_decades": 1.9, "in_HSE06": {"coupling_eV_per_u½Å": 0.045, "coupling_taken_at": "N_i–N_i(0)", "Sommerfeld_factor_at_300_K": 9.5, "coefficient_at_300_K_cm³_per_s": 4.5e-15, "cross_section_cm²": {"150 K": 2.1e-22, "450 K": 4.8e-22}, "its_activation_energy_near_300_K_eV": 0.03}}, "hole_capture": {"reaction": "N_i–N_i(0) + h⁺ → N_i–N_i(+1)", "centre": "neutral", "energy_released_eV": {"HSE06": 1.21, "DD-r²SCAN": 1.37, "HISS": 1.38, "r²SCAN": 0.94}, "barrier_rests_on_an_extended_curve_in": "HSE06", "Marcus's_barrier_eV": {"HSE06": 0.24, "DD-r²SCAN": 0.37, "HISS": 0.32, "r²SCAN": 0.13}, "emitted_light_eV": {"HSE06": 0.67, "DD-r²SCAN": 0.83, "HISS": 0.81, "r²SCAN": 0.45}, "its_width_at_0_K_eV": {"HSE06": 0.43, "DD-r²SCAN": 0.44, "HISS": 0.47}, "absorbed_light_that_frees_the_carrier_eV": {"HSE06": 1.69, "DD-r²SCAN": 1.84, "HISS": 1.9, "r²SCAN": 1.36}, "doubts_on_the_cross_section": "With the coupling at N_i–N_i(0) instead, HSE06 gives 2.9e-18 cm².", "direct_multiphonon_cross_section_at_300_K_cm²": {"HSE06": 3.5e-17, "DD-r²SCAN": 5.5e-18, "HISS": 9.1e-18, "r²SCAN": 2.3e-16}, "its_range_among_the_hybrids_in_decades": 0.8, "in_HSE06": {"coupling_eV_per_u½Å": 0.018, "coupling_taken_at": "N_i–N_i(+1)", "Sommerfeld_factor_at_300_K": 1.0, "coefficient_at_300_K_cm³_per_s": 3.2e-10, "cross_section_cm²": {"150 K": 3.1e-17, "450 K": 5e-17}, "its_activation_energy_near_300_K_eV": 0.02}}, "agreement_between_methods": {"the_level_lies": {"in the gap's lower half": "HSE06, DD-r²SCAN, HISS and r²SCAN"}, "the_lower_barrier_on_the_curves_is": {"the hole's": "HSE06, DD-r²SCAN, HISS and r²SCAN"}, "the_electron's_capture_is": {"inverted": "HSE06, DD-r²SCAN, HISS and r²SCAN"}, "the_hole's_capture_is": {"inverted": "HSE06, DD-r²SCAN, HISS and r²SCAN"}, "range_of_λ_among_the_hybrids_as_percent_of_its_mean": 8}, "atoms_in_HSE06": {"orbital_that_takes_the_carrier": "By Löwdin's projections at x = 0.5 and one k-point, which can make like atoms differ, it has 21% on N1 (mostly p), 16% on N2 (mostly p), 13% on C1 (mostly p), 6% on Si3 (mostly p) and 5% on Si4 (mostly p), and 4% on the half of the atoms that is furthest from the defect.", "bonds_and_near_distances_that_change_most_Å_from_+1_to_0": ["C1–N1 1.429 → 1.507", "Si3–C1 1.901 → 1.837", "Si4–C1 1.900 → 1.838", "N2–C1 1.385 → 1.427", "C2–N1 1.412 → 1.446", "C3–Si5 1.887 → 1.919"], "columns": "atom | place at x = 0, in Å from the defect's middle | move to x = 1, in Å | moments at x = 0 and 1, in μB | Bader charges likewise", "nearest_atoms": ["N1 | -0.30 1.00 -0.20 | -0.08 -0.06 -0.20 | 0.18 0.00 | -1.56 -1.56", "N2 | 0.30 -1.00 0.20 | 0.04 0.03 0.10 | 0.15 0.00 | -1.94 -2.01", "C1 | 0.75 0.09 -0.52 | 0.08 -0.03 -0.03 | 0.15 0.00 | -0.32 -0.69", "C2 | -0.68 2.35 -0.43 | 0.00 0.01 0.02 | 0.05 0.00 | -1.58 -1.74", "Si1 | 0.67 -2.60 0.50 | -0.01 0.01 0.01 | 0.01 0.00 | 2.97 2.97", "Si2 | -1.10 -0.13 0.72 | 0.03 0.02 -0.05 | 0.03 0.00 | 3.03 3.04", "Si3 | 2.38 0.54 0.36 | -0.01 0.01 -0.02 | 0.07 0.00 | 2.85 2.87", "Si4 | 0.74 -0.41 -2.35 | 0.02 0.00 0.03 | 0.07 0.00 | 2.87 2.88", "Si5 | 0.70 -0.59 2.90 | -0.01 0.00 -0.06 | 0.01 0.00 | 2.85 2.83", "C3 | 0.71 -0.54 4.78 | -0.01 0.00 -0.03 | 0.00 0.00 | -2.85 -2.84"]}, "curves_in_HSE06": {"columns": "x | Q in u½Å | the cell's energy in eV above its own minimum, of N_i–N_i(+1) | of N_i–N_i(0). Brackets mark a point that the curve leaves out, as one charge's electrons are changing their state there or before it, and a dash one that wasn't obtained.", "points": ["-2.36 | -2.93 | 2.621 | 3.957", "-1.78 | -2.20 | 1.422 | 2.620", "-1.18 | -1.47 | 0.609 | 1.619", "-0.57 | -0.70 | 0.137 | 0.872", "0.00 | 0.00 | 0.000 | 0.386", "0.25 | 0.31 | 0.027 | 0.227", "0.50 | 0.62 | 0.110 | 0.105", "0.75 | 0.93 | 0.250 | 0.028", "1.00 | 1.24 | 0.451 | 0.000", "1.57 | 1.95 | 1.140 | 0.164", "2.07 | 2.57 | (2.009) | 0.621", "2.58 | 3.20 | (2.888) | 1.409", "3.11 | 3.86 | – | 2.598"]}, "host_crystal": {"primitive_cell_Å": ["3.0779 0.0000 0.0000", "-1.5390 2.6655 0.0000", "0.0000 0.0000 10.0772"], "supercell_matrix": [[0, 4, 0], [2, -1, -1], [-5, -2, 0]], "nearest_image_Å": 12.3, "means_over_directions_in_r²SCAN": {"optical_permittivity": 6.64, "static_permittivity": 10.0, "mean_longitudinal_optical_phonon_meV": 121}, "masses_of_one_band_and_valley_in_HSE06": {"electron": {"density_of_states": 0.35, "harmonic_mean": 0.34}, "hole": {"density_of_states": 1.6, "harmonic_mean": 0.68}}}, "notes_on_the_results": {"notes_with_values_in_HSE06_unless_they_name_another_method": ["N_i–N_i(+1) is never the lowest charge (a negative U), by at least 0.43 eV: +2 and 0 are equal at 1.64 eV from the valence band's edge."]}, "run_times": ["HSE06 relaxation and search for lower electronic states in our DFT code, 3 runs (162 atoms): 26 to 44 s each on one H100.", "HSE06 in our DFT code: both charges' relaxations, the points of both curves, and the searches for lower electronic states (162 atoms): 253 s on one H100.", "HSE06 relaxation of the perfect supercell, and band edges in the primitive cell, in our DFT code (160 atoms): 14 s on one H200.", "HSE06 electron–phonon couplings with the band edges in our DFT code (162 atoms): 167 s on one H100.", "DD-r²SCAN in our DFT code: both charges' relaxations, the points of both curves, and the searches for lower electronic states (162 atoms): 261 s on one H100.", "DD-r²SCAN relaxation of the perfect supercell, and band edges in the primitive cell, in our DFT code (160 atoms): 15 s on one H200.", "HISS in our DFT code: both charges' relaxations, the points of both curves, and the searches for lower electronic states (162 atoms): 290 s on one H100.", "HISS relaxation of the perfect supercell, and band edges in the primitive cell, in our DFT code (160 atoms): 38 s on one H200.", "r²SCAN in our DFT code: both charges' relaxations, the points of both curves, and the searches for lower electronic states (162 atoms): 1,142 s on 32 vCPUs (AMD EPYC 9755).", "r²SCAN relaxation of the perfect supercell, and band edges in the primitive cell, in our DFT code (160 atoms): 17 s on 32 vCPUs (AMD EPYC)."]}